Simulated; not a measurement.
{"formula": "V3W2Cr", "space_group": "Cmmm", "property": "magnetic ground state among collinear orders", "method": {"name": "r²SCAN", "program": "dft", "known_error": "On metals of V to Ni other than oxides and halides in our tests, it told rightly whether a magnet has a net moment or is an antiferromagnet in 82 of 96, made strong magnets' net moments 14% too large on average, and gave moments to 13 of 22 that have no magnetic order. Its competing phases and elements may have used any of our builds. Put on one zero, their energies agreed within 0.13 meV per atom in nine of ten, but about one magnetic run in fifty ended in another state."}, "notes": ["The moments are spins alone, and a site's is that within a sphere whose radius is about 0.4 of its atom's shortest bond.", "A label such as V1 counts that element's sites, in the structure's order.", "The values with spin–orbit coupling rest on a further run, with no atom moved and the spins started along c. All the others leave it out.", "r²SCAN puts the magnetic metals Cr, Fe and Co too low in energy beside many of their compounds, so one that has been made can seem unstable, most of all where that element is among its competing phases.", "Plain r²SCAN's moments in the antiferromagnetic metals that we tested were about right where the measured ones are large, but 1 to 2 μB too high where those are about 2 μB or less. Plain r²SCAN also gives moments, small or large, to many metals that have no magnetic order."], "caution": "Some of these results are doubtful; see the notes after them.", "structure": {"cell": {"a": 4.286, "b": 12.898, "c": 3.03}, "sites": [["V", "2a", 0, 0, 0], ["V", "4i", 0, 0.3355, 0], ["W", "4j", 0, 0.1654, 0.5], ["Cr", "2c", 0.5, 0, 0.5]], "relaxed_in": "r²SCAN", "starting_structure": "a calculated one from the Alexandria database"}, "values": {"magnetic_order": "antiferromagnetic", "kind_of_order_is_decided_in_this_method": true, "net_moment_μB_per_formula_unit": 0.0, "site_moments_μB": {"V1": [0.77, -0.77], "V2": [0.42, -0.42], "W": [0.12, -0.12], "Cr": [1.8, -1.8]}, "with_spin_orbit": {"sizes_of_spin_moments_μB": {"V": {"from": 0.41, "to": 0.74}, "Cr": 1.77}}, "without_it_on_the_same_k_points": {"sizes_of_spin_moments_μB": {"V": {"from": 0.4, "to": 0.72}, "Cr": 1.79}}, "list_of_orders": [{"order": "the ground state's order (spins opposed in all of the Cr–V1 pairs at 2.62 Å, none of the Cr–Cr pairs at 3.04 Å, none of the Cr–V1 pairs at 6.58 Å, all at 6.60 Å and all of the Cr–Cr pairs at 6.75 Å)", "energy_meV_per_magnetic_atom": -27}, {"order": "parallel spins on Cr with V1 opposed (0.5 μB on V and 1.4 μB on Cr)", "energy_meV_per_magnetic_atom": 0}, {"order": "spins opposed in all of the Cr–Cr pairs at 3.04 Å and none at 6.75 Å (no moment on V and 1.0 μB on Cr)", "energy_meV_per_magnetic_atom": 15.3}]}, "ground_state": {"method": "r²SCAN", "program": "dft", "energy_above_hull_meV_per_atom": 41}, "notes_on_the_results": {"notes": ["By their coarse meshes of k-points, the list's energies can be several meV off.", "Spins are opposed in all of the Cr–V1 pairs at 2.62 Å and in none of the Cr–Cr pairs at 3.03 Å. The spins form alternating (100) layers, 2.1 Å apart.", "This is the lowest state found from 22 collinear starts. The list's distances and energies, per magnetic atom, are from rougher runs with fewer k-points, on the structure relaxed from parallel spins. With the two compared states relaxed and with the full k-points, this state lies 30 meV per magnetic atom below the state whose large Cr spins are parallel. The list leaves out further states, from +25 up. The atoms that count as magnetic here are 1/3 of the V and all of the Cr."]}}